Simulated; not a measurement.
{"formula": "Cu2Au2Ga", "space_group": "C2/c", "property": "optical response and colour of a metal", "method": {"name": "r²SCAN", "program": "dft", "known_error": "In our tests on 21 metals, its reflectance near 633 nm missed the measured one by 4 percentage points in the median, but by 19 to 28 in copper, TiN and AuAl₂, and in an earlier test by 38 in VN."}, "notes": ["The spectrum is that of independent particles, without local fields or spin–orbit coupling. The free electrons' damping isn't calculated, but taken as 0.1 eV. The transitions between bands are smeared by 0.1 eV, and their lifetimes, which would smooth peaks and dips, are left out.", "A reflectance is a flat surface's at normal incidence, and the colour is that of its mirror reflection in daylight. They and ε are means over polarisations. The film is free-standing and has that mean ε, and the sunlight is AM1.5G. The sphere is far smaller than the wavelength, and a value for a range is a mean over photon energy.", "r²SCAN puts the filled d bands of Cu and Au too high, so any transitions from them begin too low, in a true metal by some tenths of an eV.", "The lowest plasmon is taken as the first energy at which ε₁ rises through zero with an ε₂ under 2, or under 5 if that zero is sharp. The strongest peak of energy loss can lie far higher. Over 8 eV ε₁ often grazes zero, so the plasmon can be many eV wide, and another zero could have counted. Its energy hasn't been tested against measurement."], "values": {"unscreened_plasma_energy_of_free_electrons_eV": 6.67, "least_unscreened_plasma_energy_over_polarisations_eV": 6.12, "polarisation_of_plasmon_and_onset": "in the direction in which the crystal conducts best", "lowest_plasmon_eV": 12.58, "interband_onset_eV": null, "reflectance_percent": {"450 nm": 56, "550 nm": 69, "633 nm": 78, "650 nm": 79}, "permittivity_at_633_nm": {"ε1": -17, "ε2": 11}, "interband_ε2": {"0.5 eV": 89, "0.75 eV": 58, "1 eV": 36, "1.25 eV": 29, "1.5 eV": 24, "2 eV": 9.9, "3 eV": 8.4, "5 eV": 5.4}, "plasmonic_quality_−ε1/ε2_at_633_nm": 1.5, "colour_CIELAB": {"L*": 87, "a*": 3, "b*": 12, "C*": 12}, "sunlight_absorbed_by_an_opaque_piece_percent": 25, "daylight_through_a_10_nm_film_percent": 35, "width_of_hyperbolic_range_eV": 0.0, "absorption_of_a_small_sphere_in_water_um2_per_um3": {"400 to 700 nm": 22, "700 to 1350 nm": 2.5}, "mean_interband_ε2_from_800_to_2500_nm": 44}, "structure": {"cell": {"a": 9.319, "b": 4.921, "c": 6.9, "beta": 112.37}, "sites": [["Cu", "8f", 0.1024, 0.1426, 0.4538], ["Au", "8f", 0.1808, 0.3657, 0.1496], ["Ga", "4e", 0, 0.7065, 0.25]], "relaxed_in": "r²SCAN", "starting_structure": "a calculated one from the Alexandria database"}, "ground_state": {"method": "r²SCAN", "program": "dft", "energy_above_hull_meV_per_atom": 21, "magnetic_order": "none"}, "notes_on_the_results": {"notes": ["The free electrons' plasma energy is 6.67 eV (7.4 nearly perpendicular to the bc plane, 6.4 at 3° from c and 6.1 along b). The plasmon is given for light polarised in the direction in which the crystal conducts best. With the transitions between bands, the lowest plasmon lies at 12.58 eV, where that polarisation's ε₁ rises through zero and ε₂, with the free electrons' part, is 1.9.", "For light polarised in the direction in which the crystal conducts best, the ε₂ of the transitions between bands is already over 1 at 0.3 eV, the lowest energy that is looked at, so no onset is given. A clear window, in which it stays under 1 just above the plasmon, is looked for only where the plasmon lies under 5 eV.", "At 633 nm, depending on the polarisation, the reflectance runs from 74 to 84%, a contrast of 9 points by the unrounded values.", "The absorption of a small sphere of it in water has no strong, clear peak between 0.5 and 5 eV, but rises to 87 μm² per μm³ by 5 eV. The sphere's plasmon needs ε₁ near −3.5 and a small ε₂."]}, "run_times": {"this_property": ["r²SCAN single point with independent-particle optics (10 atoms, 400 k-points, 137 bands, k·p interpolation between the k-points): 3.3 min on 4 vCPUs (AMD EPYC)."]}}